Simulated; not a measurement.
{"formula": "AsP", "space_group": "P3m1", "property": "relaxed structure and formation energy", "method": {"name": "r²SCAN+rVV10", "program": "dft", "known_error": "On layered crystals in our tests, it missed measured formation enthalpies by 0.08 eV per atom and volumes by 1.9% on average. Its competing phases and elements may have used any of our builds. Put on one zero, their energies agreed within 0.13 meV per atom in nine of ten, but about one magnetic run in fifty ended in another state."}, "notes": ["The hull is built from a list of measured and predicted phases of these elements, in the same method. Most of those were relaxed by a learned potential and then loosely by DFT, which in a few left the potential's cell as it was.", "The formation energy is relative to grey As and black P (measured enthalpies usually start from red P or else from white P, which lies higher)."], "caution": "Some of these results are doubtful; see the notes after them.", "structure": {"cell": {"a": 3.438, "c": 4.575}, "sites": [["As", "1a", 0, 0, 0], ["P", "1b", "1/3", "2/3", 0.2841]], "relaxed_in": "r²SCAN+rVV10", "before_relaxation": {"source": "a calculated one from the Alexandria database", "space_group": "P3m1", "cell": {"a": 3.46, "c": 5.447}, "sites": [["As", "1a", 0, 0, 0], ["P", "1b", "1/3", "2/3", 0.2425]]}}, "values": {"formation_energy_eV_per_atom": 0.066, "energy_above_hull_meV_per_atom": 66, "cohesive_energy_eV_per_atom": 3.24, "band_gap_eV": 0.0, "states_at_fermi_level_per_eV_per_atom": 0.07, "unenhanced_sommerfeld_coefficient_mJ_per_K2_per_mol_of_atoms": 0.17, "density_g_per_cm3": 3.75, "volume_Å3_per_atom": 23.42, "magnetic_order": "none", "dimensions_of_bonding": 2, "is_polar": true, "nearest_neighbours_Å": {"As–P": 2.37}, "neighbours": {"As": "3 P at 2.37 Å", "P": "3 As at 2.37 Å"}, "lowest_mixture_of_other_formulas": [{"formula": "As", "share_of_atoms": 0.5}, {"formula": "P", "share_of_atoms": 0.5}], "energy_above_that_mixture_meV_per_atom": 66}, "measured": ["Measured on P0.5As0.5 (alloy, Cmce): band gap 0.26 eV (absorption edge from polarised infrared reflection).", "Measured on AsP (alloy, Cmce): band gap 0.23 eV (FTIR absorption)."], "notes_on_the_results": {"notes": ["DFT reaches this structure both by itself and after a learned potential has taken the relaxation's first steps. No distortion of lower symmetry was looked for, except any that an order of spins or orbitals brings, so the crystal may be unstable against one.", "The states at the Fermi level are averaged over about 0.1 eV. Its bands overlap so little that this average may be what gives it most of them, so they and the Sommerfeld coefficient are only rough.", "Through its 3 P, As shares corners with 6 As (As–P–As 93°).", "The strongest bonds, judged by their lengths, form layers, and the shortest contact between those is As–P at 3.83 Å.", "Another structure of this formula, one from the Materials Project in space group C2/m, lies 41 meV per atom below the crystal. That structure has a formation energy of 0.025 eV per atom and 21.6 Å³ per atom, and is listed with 4 atoms in its primitive cell. On its own mesh of k-points, that structure's gap is 0.1 eV in r²SCAN+rVV10 (a full calculation, which looks between those k-points, may find it up to 1 eV narrower, or closed).", "No moments survive from a start with parallel spins.", "It has no gap, as the valence and conduction bands overlap, by at least 0.16 eV.", "Its bands, in r²SCAN+rVV10, touch or overlap only slightly, and that functional can close a real gap."]}, "run_times": {"relaxation_and_ground_state": ["The learned potential PET-MAD, first guess at the structure, which DFT may not use (2 atoms): 13 s on 4 vCPUs (AMD EPYC).", "r²SCAN+rVV10 single point, 4 runs (2 atoms): from 7 s (240 k-points, spin-polarised) to 10 s (1,152 k-points, spin-polarised, light settings) on 4 vCPUs (Intel Xeon), summing to 33 s.", "r²SCAN+rVV10 relaxation, 4 runs (2 atoms): from 10 s (144 k-points, 9 steps) to 33 s (2,304 k-points, 7 steps) on 4 vCPUs (Intel Xeon), summing to 81 s.", "r²SCAN+rVV10 relaxation (2 atoms, 5,445 k-points, 3 steps): 10 s on 16 vCPUs (Intel Xeon).", "r²SCAN+rVV10 single point with band energies, 2 runs (2 atoms, 972 k-points): 4 s (bands at 14 k-points) and 14 s (bands at 500 k-points) on 4 vCPUs (Intel Xeon).", "r²SCAN+rVV10 single point with band energies (2 atoms, 972 k-points, bands at 1,677 k-points): 10 s on 16 vCPUs (Intel Xeon).", "Together these used 15 vCPU-minutes."]}}